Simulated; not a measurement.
{"material": "amorphous Sm₀.₇Si₀.₃O₁.₆₅ on 4H-SiC", "family": "amorphous insulators on GaN and silicon carbide", "design": {"channel": "4H-SiC", "host": "Sm", "guest": "Si", "share": 0.3, "nitrogen": 0}, "what": "one cell of amorphous Sm₀.₇Si₀.₃O₁.₆₅", "formula": "Sm26O61Si11", "method": "Quenched from the melt with the learned potential PET-MAD, which also gave the vibrations, and relaxed with its cell in r²SCAN (our DFT code). The gap with vibrations is from one snapshot, so its difference from the gap at rest is noisy. A gap is at Γ. It passes over one filled level for every 20 anions, and up to as many empty ones that are spread over fewer than ten atoms. The optical permittivity is from r²SCAN in VASP.", "check_against_measurements": {"summary": "Barriers for holes were compared with 18 photoemission values from three groups, mostly of simple oxides on GaN. A change of insulator within one group's values was 0.63 eV off, against 1.03 eV for predicting no change, but among the metal oxides alone it was hardly better than predicting no change. Barriers for electrons failed the same check (1.6 eV off, no better than no change), and oxynitrides, the interface's own dipole and the other properties are unchecked.", "properties": {"barrier for holes": {"bar": "missed, with an error in a change of 0.63 eV, where 0.5 was allowed and predicting no change gives 1.03", "least_change_taken_as_resolved": "0.65 eV"}}, "failed": {"barrier for electrons": "an error in a change of 1.63 eV, against a bar of 0.50 and 1.60 for predicting no change"}}, "known_limit": "Against 12 measured cases on GaN and SiC, ten of this method's conduction edges were within about 0.8 eV, as often high as low. MgO's was about 3 eV too low, and that of an oxide of Al and Ti 1.5 eV too high. So a change in the barrier for electrons between insulators was no better than predicting none. Where our DFT code holds a lanthanide's 4f shell in the core, it uses pslibrary's PAW files with an added f projector. That projector was set by agreement with VASP, so a repeat in VASP isn't wholly independent.", "caveats": ["The learned potential treated Sm as Y. DFT has Sm with its 4f shell in the core, so the edges leave out any 4f levels.", "By our own rule, a cell is partly crystallised if its cations' strongest Bragg peak is over half a perfect crystal's. Glassy ones have 0.15 to 0.4 of it, and some lie between.", "The hybrid's gaps of these glasses can miss those of real films by about 2 eV either way. Silica's is 9.9 eV against a measured 8.9 (Afanas'ev and Stesmans, 2000), and MgO's barriers on GaN are 2.3 eV for holes and 0.1 for electrons, against a measured 1.2 and 2.8 (Supardan and colleagues, 2019)."], "quench_ps": 13.8, "partly_crystallised": false, "density_g_cm3": 6.061, "optical_permittivity_zz": 3.49, "gap_ev": {"r2scan": 4.06, "hse06": 5.078, "dielectric_dependent_pbe0": 6.148, "dielectric_dependent_pbe0_with_vibrations": 6.076}, "cations": {"Si": {"anions_around": 4.0, "median_bond_angstrom": 1.632}, "Sm": {"anions_around": 6.731, "median_bond_angstrom": 2.401}}, "largest_force_left_ev_angstrom": 0.059, "structure_from_learned_potential": {"lattice_angstrom": [[11.088, 0.0, 0.0], [0.0, 11.088, 0.0], [0.0, 0.0, 11.088]], "sites_fractional": [["O", 0.9856, 0.2439, 0.0317], ["Si", 0.6914, 0.8885, 0.3146], ["Si", 0.9702, 0.397, 0.3151], ["O", 0.852, 0.448, 0.3894], ["Sm", 0.3803, 0.7355, 0.6932], ["Sm", 0.1792, 0.5281, 0.7762], ["O", 0.1464, 0.7567, 0.3265], ["O", 0.3875, 0.4076, 0.3965], ["Sm", 0.8073, 0.257, 0.504], ["O", 0.8577, 0.6136, 0.5653], ["O", 0.8029, 0.8365, 0.8938], ["O", 0.8396, 0.4123, 0.9487], ["O", 0.3678, 0.6618, 0.2997], ["O", 0.7115, 0.6139, 0.7902], ["Sm", 0.7159, 0.2459, 0.9762], ["Sm", 0.5383, 0.4843, 0.7758], ["O", 0.1241, 0.1654, 0.6763], ["O", 0.5513, 0.723, 0.068], ["O", 0.6536, 0.2839, 0.3916], ["Si", 0.7945, 0.963, 0.971], ["O", 0.1571, 0.6858, 0.9182], ["Sm", 0.9343, 0.1286, 0.1915], ["O", 0.0435, 0.3411, 0.8004], ["O", 0.6475, 0.9933, 0.9656], ["O", 0.3755, 0.5869, 0.8307], ["O", 0.0691, 0.9924, 0.2359], ["O", 0.7391, 0.7821, 0.2273], ["O", 0.4777, 0.3168, 0.6293], ["O", 0.7102, 0.4, 0.6246], ["Sm", 0.673, 0.7137, 0.6037], ["O", 0.3336, 0.8972, 0.3665], ["Sm", 0.5716, 0.1767, 0.2533], ["O", 0.6071, 0.4881, 0.9706], ["Sm", 0.1133, 0.9987, 0.5594], ["O", 0.9168, 0.6722, 0.3525], ["O", 0.9427, 0.425, 0.1722], ["O", 0.4107, 0.0936, 0.1254], ["Sm", 0.4583, 0.9679, 0.5037], ["Si", 0.0822, 0.6223, 0.0282], ["O", 0.6308, 0.2068, 0.7944], ["Sm", 0.5636, 0.6747, 0.2673], ["Sm", 0.2855, 0.9915, 0.8086], ["Si", 0.0825, 0.3052, 0.6622], ["O", 0.5136, 0.5999, 0.6166], ["Sm", 0.6483, 0.0006, 0.7515], ["Sm", 0.7296, 0.6588, 0.9812], ["O", 0.8397, 0.0777, 0.886], ["Sm", 0.4878, 0.9243, 0.0676], ["O", 0.3143, 0.834, 0.1474], ["O", 0.2974, 0.9176, 0.6233], ["Sm", 0.9664, 0.8161, 0.2237], ["Sm", 0.968, 0.8008, 0.7522], ["O", 0.0034, 0.6074, 0.7452], ["O", 0.1927, 0.1294, 0.4402], ["O", 0.6852, 0.0669, 0.5562], ["O", 0.1842, 0.6115, 0.1313], ["Sm", 0.3384, 0.2517, 0.0304], ["Si", 0.4922, 0.2292, 0.7471], ["O", 0.951, 0.2549, 0.3415], ["Sm", 0.2542, 0.0732, 0.2672], ["O", 0.0905, 0.465, 0.361], ["O", 0.5916, 0.4938, 0.2119], ["Sm", 0.5673, 0.4326, 0.4759], ["O", 0.3862, 0.8511, 0.8959], ["Si", 0.8259, 0.5873, 0.4247], ["O", 0.8698, 0.9547, 0.0942], ["Sm", 0.0393, 0.1389, 0.8627], ["Si", 0.285, 0.7843, 0.2852], ["O", 0.0857, 0.9545, 0.7869], ["Si", 0.807, 0.986, 0.532], ["Sm", 0.3445, 0.6766, 0.01], ["Sm", 0.8629, 0.474, 0.7277], ["O", 0.447, 0.0926, 0.7174], ["O", 0.6053, 0.9777, 0.2393], ["O", 0.0264, 0.8237, 0.5676], ["O", 0.4339, 0.1309, 0.3996], ["Si", 0.9603, 0.3885, 0.0309], ["O", 0.6029, 0.8317, 0.4197], ["O", 0.0658, 0.48, 0.9827], ["Sm", 0.2645, 0.4665, 0.2558], ["O", 0.2416, 0.2757, 0.1982], ["O", 0.7491, 0.1773, 0.1478], ["O", 0.81, 0.9458, 0.3855], ["O", 0.427, 0.3089, 0.8507], ["Si", 0.5334, 0.4435, 0.0897], ["O", 0.6798, 0.6023, 0.4207], ["O", 0.1986, 0.3844, 0.6252], ["O", 0.3887, 0.473, 0.081], ["O", 0.2248, 0.6442, 0.6256], ["Sm", 0.3169, 0.2653, 0.5026], ["O", 0.9615, 0.3446, 0.5922], ["O", 0.9545, 0.6853, 0.0614], ["Sm", 0.08, 0.6561, 0.4937], ["O", 0.9178, 0.0768, 0.5478], ["O", 0.5429, 0.2959, 0.0847], ["O", 0.5464, 0.8565, 0.6659], ["O", 0.2209, 0.1302, 0.9312], ["O", 0.7965, 0.8831, 0.6379]]}, "structure_after_r2scan": {"lattice_angstrom": [[11.224, 0.331, 0.037], [0.331, 11.257, 0.033], [0.037, 0.033, 11.271]], "sites_fractional": [["O", 0.9628, 0.2456, 0.047], ["Si", 0.6932, 0.8949, 0.3146], ["Si", 0.9822, 0.3888, 0.3183], ["O", 0.8641, 0.442, 0.3921], ["Sm", 0.3864, 0.7399, 0.6952], ["Sm", 0.2258, 0.4961, 0.7687], ["O", 0.164, 0.7368, 0.3389], ["O", 0.3787, 0.4318, 0.3877], ["Sm", 0.8058, 0.2623, 0.5046], ["O", 0.8685, 0.6032, 0.5626], ["O", 0.8036, 0.8423, 0.879], ["O", 0.8481, 0.4355, 0.9635], ["O", 0.3777, 0.6678, 0.2677], ["O", 0.7264, 0.6119, 0.7878], ["Sm", 0.7149, 0.2611, 0.9804], ["Sm", 0.5677, 0.4815, 0.7695], ["O", 0.1231, 0.1426, 0.6936], ["O", 0.5554, 0.7256, 0.0663], ["O", 0.648, 0.294, 0.3907], ["Si", 0.7943, 0.9647, 0.9574], ["O", 0.1582, 0.6638, 0.9018], ["Sm", 0.9135, 0.108, 0.2093], ["O", 0.042, 0.3236, 0.8093], ["O", 0.6484, 0.9944, 0.9654], ["O", 0.395, 0.5929, 0.8355], ["O", 0.0606, 0.9668, 0.2398], ["O", 0.7511, 0.7932, 0.2271], ["O", 0.4668, 0.3466, 0.6398], ["O", 0.7175, 0.4005, 0.6322], ["Sm", 0.6865, 0.7232, 0.6015], ["O", 0.3381, 0.8884, 0.3714], ["Sm", 0.5576, 0.1872, 0.2556], ["O", 0.6087, 0.4801, 0.9735], ["Sm", 0.1094, 0.9866, 0.5601], ["O", 0.9265, 0.6604, 0.3518], ["O", 0.9597, 0.4352, 0.1812], ["O", 0.4064, 0.1003, 0.1255], ["Sm", 0.4521, 0.9801, 0.5063], ["Si", 0.0788, 0.6096, 0.008], ["O", 0.5915, 0.2427, 0.8158], ["Sm", 0.5771, 0.6792, 0.2631], ["Sm", 0.2861, 0.0125, 0.8102], ["Si", 0.085, 0.2832, 0.6755], ["O", 0.5288, 0.6104, 0.6158], ["Sm", 0.6448, 0.0164, 0.7468], ["Sm", 0.7383, 0.6514, 0.9768], ["O", 0.8225, 0.0843, 0.8744], ["Sm", 0.4935, 0.93, 0.0658], ["O", 0.2964, 0.8525, 0.1552], ["O", 0.2985, 0.9237, 0.6285], ["Sm", 0.9896, 0.7878, 0.2094], ["Sm", 0.9939, 0.7818, 0.7818], ["O", 0.036, 0.582, 0.723], ["O", 0.184, 0.106, 0.4283], ["O", 0.6836, 0.0845, 0.5547], ["O", 0.1498, 0.6443, 0.1256], ["Sm", 0.3196, 0.2611, 0.0387], ["Si", 0.461, 0.2495, 0.747], ["O", 0.964, 0.2497, 0.3344], ["Sm", 0.244, 0.0529, 0.25], ["O", 0.1005, 0.4426, 0.3742], ["O", 0.584, 0.4931, 0.2065], ["Sm", 0.5509, 0.444, 0.477], ["O", 0.384, 0.8593, 0.9], ["Si", 0.8362, 0.5813, 0.4244], ["O", 0.8854, 0.9566, 0.067], ["Sm", 0.0273, 0.1253, 0.8834], ["Si", 0.2882, 0.7861, 0.2874], ["O", 0.0945, 0.9417, 0.8101], ["Si", 0.802, 0.9963, 0.5259], ["Sm", 0.3425, 0.6919, 0.0098], ["Sm", 0.8825, 0.4673, 0.7314], ["O", 0.4461, 0.1106, 0.7084], ["O", 0.5972, 0.9796, 0.2433], ["O", 0.0386, 0.8079, 0.5929], ["O", 0.4211, 0.1429, 0.3983], ["Si", 0.9633, 0.3903, 0.0434], ["O", 0.6147, 0.8375, 0.422], ["O", 0.0819, 0.4619, 0.9953], ["Sm", 0.2561, 0.4985, 0.2505], ["O", 0.2454, 0.2885, 0.224], ["O", 0.7342, 0.1736, 0.1481], ["O", 0.8008, 0.9667, 0.3782], ["O", 0.3586, 0.3044, 0.8377], ["Si", 0.5241, 0.448, 0.087], ["O", 0.6922, 0.6013, 0.4177], ["O", 0.1964, 0.3528, 0.6257], ["O", 0.3808, 0.487, 0.0765], ["O", 0.2562, 0.6188, 0.6202], ["Sm", 0.2692, 0.2793, 0.4446], ["O", 0.9686, 0.324, 0.5994], ["O", 0.9455, 0.6723, 0.0161], ["Sm", 0.0845, 0.6352, 0.5185], ["O", 0.9154, 0.0749, 0.5374], ["O", 0.5271, 0.3025, 0.0816], ["O", 0.5492, 0.8675, 0.6705], ["O", 0.205, 0.1203, 0.9675], ["O", 0.7956, 0.8926, 0.6243]]}, "run_times": ["r²SCAN and HSE06 on the channel's crystal in our DFT code (8 atoms): 8 s on 16 vCPUs (Intel Xeon).", "melt, quench and vibrations of the glass with PET-MAD, 6 runs (98 atoms): 965 to 2,039 s each on 4 vCPUs (AMD EPYC, Intel Xeon).", "r²SCAN relaxation of the glass in our DFT code, 6 runs (98 atoms): 148 to 1,023 s each on 16 vCPUs (Intel Xeon).", "levels of the glass in our DFT code, once with HSE06 and twice with dielectric-dependent PBE0, 6 runs (98 atoms): 251 to 638 s each on 16 vCPUs (Intel Xeon).", "melt and quench of the insulator on the channel with PET-MAD, 10 runs (278 atoms): 823 to 2,029 s each on 16 vCPUs (AMD EPYC, Intel Xeon).", "r²SCAN relaxation of the stack in our DFT code, 10 runs (374 atoms): 211 to 710 s each on 16 vCPUs (Intel Xeon)."]}